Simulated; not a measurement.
{"formula": "HgB2F6", "space_group": "C2/c", "property": "Bader charges", "method": {"name": "r²SCAN+rVV10, with Bader's analysis of the density", "program": "our DFT code", "known_error": "In our tests on over 100 crystals, our DFT code's and VASP's mean charges of an element differed by 0.01 e in the median, and by about 0.3 e at most, in perchlorates, where our DFT code's match a calculation with all the electrons."}, "notes": ["A Bader charge is not an oxidation state: in a salt it's usually smaller, and in an alloy it also counts how the atoms share the space.", "Our own script averages the atoms' charges, and gives any maximum of the density on a bond between two like atoms of a non-metal or metalloid to those atoms.", "The values leave out spin–orbit coupling.", "The remaining notes are on the crystal's structure and ground state.", "The gap of a halide in r²SCAN+rVV10 is typically 25 to 35% too narrow, by our tests."], "caution": "The crystal's structure or ground state is in some doubt; see the notes after the results.", "values": {"mean_charges_e": {"Hg": 0.06, "B": 2.51, "F": -0.85}, "mean_basin_volumes_Å3": {"Hg": 42.4, "B": 1.3, "F": 16.7}}, "structure": {"cell": {"a": 12.439, "b": 11.151, "c": 4.599, "beta": 106.97}, "sites": [["Hg", "4e", 0, 0.1026, 0.25], ["B", "8f", 0.1649, 0.3891, 0.0043], ["F", "8f", 0.1193, 0.3175, 0.7762], ["F", "8f", 0.1052, 0.4295, 0.1789], ["F", "8f", 0.2281, 0.0833, 0.9289]], "relaxed_in": "r²SCAN+rVV10", "starting_structure": "a calculated one from the Alexandria database"}, "ground_state": {"method": "r²SCAN+rVV10", "program": "our DFT code", "energy_above_hull_meV_per_atom": 72, "magnetic_order": "none"}, "notes_on_the_results": {"notes": ["The basins leave out 5% of the cell, where the density is under 0.001 electrons per bohr³.", "The remaining notes are on the crystal's structure and ground state.", "The crystal's relaxation moved far from the starting structure."]}, "run_times": {"this_property": ["Our DFT code, r²SCAN+rVV10 single point with Bader charges (18 atoms, 144 k-points): 23 s on 16 vCPUs (Intel Xeon)."]}}